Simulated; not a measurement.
{"property": "formation energy and charge levels of a defect in a 2D semiconductor or insulator", "host": "monolayer PtSe₂ (1T)", "formula": "PtSe2", "defect": "C on a site of Se beside C on a site of Se in the same plane of atoms", "symbol": "C_Se–C_Se", "series": ["Atoms on a site of Se, beside another of the same in the same plane of atoms, in monolayer PtSe₂, with what is put in changing", "Monolayers with C on the site of an anion beside C on the site of an anion in the same plane of atoms, with the host changing"], "method": "Plane-wave PAW DFT in our DFT code, on a free-standing monolayer that repeats only in its plane, with no symmetry and no vibrations. r²SCAN+rVV10 made 98 rough relaxations in a cell of 36 sites at one k-point, from different sites, remade bonds, random moves and net spins, and from the lowest neutral shapes among 120 relaxations in a learned potential. The search had no starts from the learned potential PET-MAD. In 3,051 other cases its starts gave a neutral form over 0.1 eV (4% of a typical gap) below the other first starts' in 1.0%, and such a form of another defect in 2.4%. That test covered only neutral states. r²SCAN+rVV10 relaxed the lowest few at each charge in the main cell of 75 sites at Γ, and HSE06, which has no dispersion here, relaxed the lowest few of those, and each charge's shape at the next. r²SCAN+rVV10 also tried HSE06's lowest. rev-vdW-DF2 relaxed only r²SCAN+rVV10's lowest, or failing that HSE06's. Each of these three functionals has its own lattice, which is held. Forces were brought under 0.025 eV/Å. The charges from −2 to +2 were tried. The screened hybrid is a single point on HSE06's structure. It is r²SCAN with a share of exact exchange that follows the sheet's calculated screening, from 6% at short range to 100% at long range. Spin–orbit coupling is only in the values that name it, which are single points with any moment along the normal. Each listed charge's lowest state in the main cell was tested by our DFT code's search for lower electronic states. A charged cell is corrected to a lone defect by our own form of the dielectric-slab correction (after Komsa and others, Phys. Rev. X 4, 031044), with r²SCAN+rVV10's static polarisabilities and the far atoms' potentials.", "lab_check_and_known_error": "This kind missed its lab check for levels, sites and ionisation energies, and passed it for the type of doping. The levels were measured by tunnelling in Mo and W dichalcogenides on substrates, while these sheets are free, and are themselves uncertain by 0.1 to 0.35 eV. With spin–orbit shifts added, HSE06's one-electron levels missed 21 measured depths by 0.30 eV on average (14% of the gap, against a mark of 10%), mostly by being shallower, and ordered 87% of clearly different pairs rightly. Its charge transition levels missed 12 by 0.29 eV (15%), the screened hybrid's by 0.27 (14%), and both ordered only 55% rightly. HSE06 had the measured type of doping in 24 of 26 cases, and the site, shape or spin in 10 of 14, some of them measured on thicker crystals, and two hosts' ionisation energies missed by 3% on average. Before doubtful measurements were set aside those were 25 of 29, 10 of 15 and, for three hosts, 6%. No formation energy was checked against a measurement. In r²SCAN+rVV10, and mostly in Mo and W dichalcogenides, a cell about twice as large moved formation energies and levels by 0.02 eV on average (under 1% of the mean energy or gap), though a shallow carrier's can move by 0.2. In that functional VASP repeated 49 formation energies to 0.02 eV on average (0.7% of their mean size), and 99 levels to under 0.01 eV (0.3% of the gap). In 59 cases from across this kind, a search with three times the starts found an HSE06 state that was over 0.1 eV lower (4% of a typical gap) at 10 of 195 charges, by up to 0.85 eV, though at none in a Mo or W dichalcogenide.", "definitions": "A defect counts as named while its guests stay near their sites and no other atom leaves its own by most of a bond. Other defects of the same atoms, such as swaps, weren't searched in full. Charge transition levels are thermodynamic, between the lowest shapes and spins found at each charge, and include the weakly screened energy of charging a sheet in vacuum. Of the band gaps, only the screened hybrid's and G₀W₀'s have that energy too, so a level just beyond another method's edge (a negative depth) can be inside a free sheet's gap. The screened hybrid's depths can be a few tenths of an eV too large, as its gap is mostly wider than G₀W₀'s and lacks spin–orbit coupling. A substrate or a dielectric would narrow the gap, and make donors and acceptors shallower. A carrier spreads over the cell if its mean weight on the outer half of the atoms is over 60% of that on all. A charge that is only such a carrier isn't counted, and a method that doesn't hold a charge has no value for its levels. A defect that is positive at mid-gap acts as a donor, and one that is negative as an acceptor, while a neutral one may still be a deep trap. There two charges are given where a level lies within 0.1 eV, and a neutral defect's spread carrier counts as given up. The screening length is 2π times the in-plane polarisability. One-electron levels are Kohn–Sham eigenvalues above that method's valence band, aligned by the far atoms with no charge correction. They're among the ten bands on either side of the last filled one, less those that spread over the cell. Without spin or spin–orbit coupling each holds two electrons. HSE06's solid reservoirs have r²SCAN+rVV10's cells, which are scaled to its own minimum unless they hold layers, chains or molecules. In a limit that is rich in one of the host's elements, the monolayer sets the other's, and no further compound is considered. A method in which the monolayer is unstable against its elements has no such limits. Heights count from the bent sheet, and nearest atoms are in Å from the defect's middle, with z along the normal. Moments are Hirshfeld's. A small v is a vacancy.", "notes": ["HSE06 suits metals poorly, so its formation energies that rest on metallic Pt are less sure, though the levels don't rest on that. In HSE06, r²SCAN+rVV10 and rev-vdW-DF2 that metal has a cohesion of about 4.9, 6.1 and 5.9 eV an atom.", "C_Se–C_Se(+2) fits the model of its charge poorly, so its correction is less sure.", "In HSE06 the level to the charge -2 lies well inside the conduction band, and isn't listed.", "In HSE06 the charge -1 is stable over less than 0.15 eV, which is within the method's error."], "host_values": {"lattice_constants_Å": {"HSE06": [3.692], "r²SCAN+rVV10": [3.684], "rev-vdW-DF2": [3.719]}, "bonds_in_HSE06_Å": {"Pt–Se": [2.5]}, "band_gap_eV": {"HSE06": 1.98, "screened hybrid": 2.47, "r²SCAN+rVV10": 1.57, "rev-vdW-DF2": 1.3, "r²SCAN+rVV10 with spin–orbit coupling": 1.4, "G₀W₀ from r²SCAN, on HSE06's structure": 2.35}, "valence_band_from_the_vacuum_eV": {"HSE06": -6.13, "screened hybrid": -6.44, "r²SCAN+rVV10": -5.95, "rev-vdW-DF2": -5.86, "r²SCAN+rVV10 with spin–orbit coupling": -5.75}, "static_screening_length_in_r²SCAN+rVV10_Å": 45.9, "formation_energy_eV_per_formula_unit": {"HSE06": -1.55, "r²SCAN+rVV10": -1.06, "rev-vdW-DF2": -0.88}}, "formation_energy_when_neutral_eV": {"caution": "Some of these results are doubtful; see the notes after them.", "from graphite and solid Se (P3_121)": {"HSE06": 8.28, "r²SCAN+rVV10": 7.75, "rev-vdW-DF2": 7.24}, "on the two limits": "They are lower bounds, since a guest's own compounds with the host's elements may form first, which can raise them by several eV.", "Pt-rich, with C from graphite": {"HSE06": 6.73, "r²SCAN+rVV10": 6.68, "rev-vdW-DF2": 6.36}, "Se-rich, with C from graphite": {"HSE06": 8.28, "r²SCAN+rVV10": 7.75, "rev-vdW-DF2": 7.24}, "notes_on_the_results": {"caution": ["The defect overlaps its images, so this value depends on the cell's size. In r²SCAN+rVV10 it moves by +0.24 eV from Γ to the zone's boundary."]}}, "energy_to_part_it_into_its_two_neutral_defects_eV": {"HSE06": -0.06, "r²SCAN+rVV10": -0.05, "rev-vdW-DF2": -0.06}, "charge_with_the_Fermi_level_at_mid_gap": {"HSE06": "0", "screened hybrid": "0", "r²SCAN+rVV10": "0", "rev-vdW-DF2": "0"}, "charges_stable_within_the_gap": {"HSE06": [0, -1], "screened hybrid": [1, 0, -1]}, "charge_transition_levels": [{"transition": "(+2/+1)", "caution": "Some of these results are doubtful; see the notes after them.", "from_the_vacuum_eV": {"HSE06": -6.6, "screened hybrid": -6.93, "r²SCAN+rVV10": -7.14, "rev-vdW-DF2": -7.09}, "above_the_valence_band_eV": {"HSE06": -0.46, "screened hybrid": -0.49, "r²SCAN+rVV10": -1.19, "rev-vdW-DF2": -1.22}, "below_the_conduction_band_eV": {"HSE06": 2.44, "screened hybrid": 2.96, "r²SCAN+rVV10": 2.76, "rev-vdW-DF2": 2.53}, "notes_on_the_results": {"caution": ["At the charge +2 the carrier is lower when spread over the cell in r²SCAN+rVV10, where a higher state that holds it is counted. At the charge +2 the same atoms were 1.8 eV lower as another defect, in r²SCAN+rVV10's rough search, which isn't counted."]}}, {"transition": "(+1/0)", "from_the_vacuum_eV": {"HSE06": -6.23, "screened hybrid": -6.21, "r²SCAN+rVV10": -6.12, "rev-vdW-DF2": -6.06}, "above_the_valence_band_eV": {"HSE06": -0.1, "screened hybrid": 0.24, "r²SCAN+rVV10": -0.17, "rev-vdW-DF2": -0.2}, "below_the_conduction_band_eV": {"HSE06": 2.08, "screened hybrid": 2.24, "r²SCAN+rVV10": 1.75, "rev-vdW-DF2": 1.5}}, {"transition": "(0/-1)", "from_the_vacuum_eV": {"HSE06": -4.3, "screened hybrid": -4.35, "r²SCAN+rVV10": -4.31, "rev-vdW-DF2": -4.38, "r²SCAN+rVV10 with spin–orbit coupling": -4.31}, "above_the_valence_band_eV": {"HSE06": 1.83, "screened hybrid": 2.09, "r²SCAN+rVV10": 1.64, "rev-vdW-DF2": 1.48, "r²SCAN+rVV10 with spin–orbit coupling": 1.44}, "below_the_conduction_band_eV": {"HSE06": 0.15, "screened hybrid": 0.38, "r²SCAN+rVV10": -0.06, "rev-vdW-DF2": -0.18, "r²SCAN+rVV10 with spin–orbit coupling": -0.05}}], "agreement_of_the_methods": "HSE06, r²SCAN+rVV10 and rev-vdW-DF2 agree on the sign of the formation energy from the elements, and span 1.04 eV, or 13% of the largest. HSE06, screened hybrid, r²SCAN+rVV10 and rev-vdW-DF2 agree on its charge at mid-gap. From the vacuum, the 4 functionals' (+2/+1) levels span 0.54 eV, or 27% of HSE06's gap. From the vacuum, the 4 functionals' (+1/0) levels span 0.17 eV, or 9% of HSE06's gap. From the vacuum, the 4 functionals' (0/-1) levels span 0.08 eV, or 4% of HSE06's gap.", "states": [{"charge": 2, "method": "HSE06", "net_spin_μB": 0, "structure": "One C lies 0.69 Å inwards and 1.27 Å sideways from a site of Se, with 1 C at 1.41 Å, 2 Pt at 2.04 Å and 1 Se at 2.26 Å. From it, that site's other neighbours are 1 Pt at 3.50 Å. One C lies 0.69 Å inwards and 1.27 Å sideways from a site of Se, with 1 C at 1.41 Å, 2 Pt at 2.04 Å and 1 Se at 2.26 Å. From it, that site's other neighbours are 1 Pt at 3.50 Å. The two sites are 3.70 Å apart, in one plane of atoms. The sheet bends by 0.1 Å across the cell. The C and the other C are 1.41 Å apart.", "Bader_charges_e": ["C -0.27", "C -0.27"], "one_electron_levels_in_the_gap_eV": {"HSE06": ["1.17: empty, 53% on Se, 44% on Pt", "1.38: empty, 50% on Se, 30% on Pt, 20% on C", "1.42: empty, 56% on Se, 41% on Pt", "1.82: empty, 59% on Se, 38% on Pt", "1.92: empty, 60% on Se, 38% on Pt"], "r²SCAN+rVV10 with spin–orbit coupling": ["0.57 (×2): empty", "0.63 (×2): empty", "0.79 (×2): empty", "1.17 (×2): empty", "1.23 (×2): empty", "1.34 (×2): empty"]}, "charge_correction_eV": 2.9, "nearest_atoms": ["C 0.60 -0.47 0.51", "C -0.11 0.75 0.51", "Pt -1.23 -0.71 -0.33", "Pt 2.55 -0.59 -0.05", "Pt 0.77 2.50 -0.05", "Se 0.78 0.45 -1.54", "Pt -3.07 2.51 -0.09", "Pt 0.64 -3.91 -0.09", "Se 2.67 1.54 1.22", "Se 2.50 -2.78 -1.29", "Se -1.16 3.55 -1.29", "Se -1.20 -2.97 -1.47", "Se -3.17 0.44 -1.47", "Se -3.00 4.58 1.30", "Se 2.46 -4.89 1.30", "Se -2.94 -1.70 1.09", "Se 4.32 -1.67 1.29", "Se 0.71 4.57 1.29", "Se -4.84 1.43 1.25", "Se -1.18 -4.91 1.25"], "next_states_found": [{"higher_by_eV": {"HSE06": 0.4}, "net_spin_μB": 0, "structure": "One C lies 0.95 Å inwards from a site of Se, with 3 Pt at 2.04 (×2) and 2.07 Å. One C lies 0.97 Å inwards and 0.17 Å sideways from a site of Se, with 3 Pt at 2.01 and 2.08 (×2) Å. The two sites are 3.69 Å apart, in one plane of atoms. The sheet bends by 0.2 Å across the cell. The C and the other C are 3.53 Å apart."}]}, {"charge": 1, "method": "HSE06", "net_spin_μB": 1, "structure": "One C lies 0.93 Å inwards from a site of Se, with 3 Pt at 2.04 (×2) and 2.07 Å. One C lies 0.94 Å inwards and 0.13 Å sideways from a site of Se, with 3 Pt at 2.03 and 2.06 (×2) Å. The two sites are 3.68 Å apart, in one plane of atoms. The sheet bends by 0.2 Å across the cell. The C and the other C are 3.53 Å apart.", "largest_moments_μB": ["Se 0.21", "Se 0.10", "C 0.09", "Se 0.08", "Se 0.06", "Se 0.05"], "Bader_charges_e": ["C -0.26", "C -0.25"], "one_electron_levels_in_the_gap_eV": {"HSE06": ["1.73: up, empty, 44% on Se, 33% on Pt, 23% on C", "1.84: up, empty, 44% on Se, 37% on Pt, 19% on C", "0.38: down, empty, 73% on Se, 17% on Pt, 11% on C", "1.76: down, empty, 46% on Se, 33% on Pt, 21% on C", "1.86: down, empty, 46% on Se, 36% on Pt, 18% on C"]}, "charge_correction_eV": 0.73, "nearest_atoms": ["C 0.90 -1.52 0.15", "C -0.90 1.52 0.14", "Pt -0.79 -0.44 -0.36", "Pt 2.62 -0.55 -0.30", "Pt 0.92 -3.53 -0.22", "Pt 0.78 2.63 -0.30", "Pt -2.61 2.63 -0.21", "Se -2.82 0.57 -1.58", "Se -0.96 -2.67 -1.59", "Se 0.98 0.62 -1.79", "Se 2.83 -2.67 -1.59", "Se -0.94 3.87 -1.61", "Se 2.55 1.53 1.07", "Se -2.57 -1.46 1.10", "Se 4.45 -1.53 1.14", "Se 0.85 4.69 1.13", "Se -4.44 1.64 1.21", "Se -2.67 4.73 1.17", "Se -0.85 -4.62 1.18", "Se 2.72 -4.63 1.18"], "next_states_found": [{"higher_by_eV": {"HSE06": 0.4}, "net_spin_μB": 1, "structure": "One C lies 0.66 Å inwards and 1.33 Å sideways from a site of Se, with 1 C at 1.41 Å, 2 Pt at 2.02 and 2.04 Å and 1 Se at 2.26 Å. From it, that site's other neighbours are 1 Pt at 3.57 Å. One C lies 0.67 Å inwards and 1.23 Å sideways from a site of Se, with 1 C at 1.41 Å, 2 Pt at 2.03 Å and 1 Se at 2.27 Å. From it, that site's other neighbours are 1 Pt at 3.46 Å. The two sites are 3.70 Å apart, in one plane of atoms. The C and the other C are 1.41 Å apart."}]}, {"charge": 0, "method": "HSE06", "net_spin_μB": 0, "structure": "One C lies 0.92 Å inwards and 0.07 Å sideways from a site of Se, with 3 Pt at 2.03 and 2.06 (×2) Å. One C lies 0.93 Å inwards and 0.07 Å sideways from a site of Se, with 3 Pt at 2.03 and 2.06 (×2) Å. The two sites are 3.69 Å apart, in one plane of atoms. The sheet bends by 0.3 Å across the cell. The C and the other C are 3.54 Å apart.", "Bader_charges_e": ["C -0.27", "C -0.27"], "one_electron_levels_in_the_gap_eV": {"HSE06": ["0.10: filled, 79% on Se, 13% on Pt, 8% on C", "1.80: empty, 48% on Se, 34% on Pt, 18% on C", "1.88: empty, 47% on Se, 37% on Pt, 16% on C"], "r²SCAN+rVV10 with spin–orbit coupling": ["1.18 (×2): empty", "1.28 (×2): empty"]}, "nearest_atoms": ["C 0.89 -1.53 0.15", "C -0.89 1.53 0.15", "Pt 0.78 2.58 -0.33", "Pt 2.62 -0.61 -0.33", "Pt 0.91 -3.56 -0.21", "Pt -2.63 2.57 -0.21", "Pt -0.81 -0.47 -0.37", "Se -0.98 -2.72 -1.59", "Se -2.84 0.51 -1.59", "Se 0.97 0.56 -1.80", "Se 2.82 -2.74 -1.60", "Se -0.96 3.81 -1.60", "Se 2.56 1.48 1.05", "Se 0.85 4.64 1.12", "Se -2.60 -1.50 1.09", "Se 4.44 -1.58 1.12", "Se -0.87 -4.65 1.19", "Se -4.46 1.57 1.19", "Se -2.69 4.68 1.18", "Se 2.71 -4.67 1.18"]}, {"charge": -1, "method": "HSE06", "net_spin_μB": 1, "structure": "One C lies 0.74 Å inwards and 0.09 Å sideways from a site of Se, with 3 Pt at 2.08, 2.11 and 2.13 Å. One C lies 0.94 Å inwards and 0.09 Å sideways from a site of Se, with 3 Pt at 2.04 (×2) and 2.07 Å. The two sites are 3.70 Å apart, in one plane of atoms. The sheet bends by 0.3 Å across the cell. The C and the other C are 3.53 Å apart.", "largest_moments_μB": ["C 0.55", "Pt 0.09", "Pt 0.09", "Pt 0.08"], "Bader_charges_e": ["C -0.34", "C -0.27"], "one_electron_levels_in_the_gap_eV": {"HSE06": ["0.14: up, filled, 77% on Se, 15% on Pt, 9% on C", "0.20: up, filled, 74% on Se, 16% on Pt, 11% on C", "1.00: up, filled, 38% on C, 35% on Se, 27% on Pt", "0.18: down, filled, 74% on Se, 16% on Pt, 10% on C", "0.28: down, filled, 71% on Se, 17% on Pt, 12% on C"], "r²SCAN+rVV10 with spin–orbit coupling": ["0.04 (×2): filled", "0.17: filled", "0.21: filled", "0.94: filled", "1.32 (×2): empty"]}, "charge_correction_eV": 0.73, "nearest_atoms": ["C 0.89 -1.52 0.34", "C -0.89 1.52 0.14", "Pt 0.78 2.57 -0.34", "Pt -0.82 -0.45 -0.36", "Pt -2.63 2.57 -0.22", "Pt 2.63 -0.60 -0.31", "Pt 0.90 -3.56 -0.22", "Se -2.90 0.53 -1.61", "Se 0.97 0.52 -1.77", "Se -0.97 3.80 -1.62", "Se -0.96 -2.70 -1.57", "Se 2.79 -2.71 -1.58", "Se 2.56 1.49 1.04", "Se 0.85 4.65 1.10", "Se -4.46 1.57 1.19", "Se 4.45 -1.59 1.12", "Se -2.61 -1.51 1.08", "Se -0.88 -4.65 1.18", "Se -2.68 4.68 1.17", "Se 2.71 -4.67 1.16"]}], "lowest_neutral_shapes_of_the_search": [{"method": "r²SCAN+rVV10, roughly, in the small cell", "above_the_lowest_eV": 0.0, "net_spin_μB": 0, "structure": "One C lies 0.88 Å inwards and 0.07 Å sideways from a site of Se, with 3 Pt at 2.03 and 2.06 (×2) Å. One C lies 0.88 Å inwards and 0.07 Å sideways from a site of Se, with 3 Pt at 2.03 and 2.06 (×2) Å. The two sites are 3.68 Å apart, in one plane of atoms. The C and the other C are 3.56 Å apart."}, {"method": "r²SCAN+rVV10, roughly, in the small cell", "above_the_lowest_eV": 1.61, "net_spin_μB": 0, "structure": "One C lies 0.95 Å inwards and 0.10 Å sideways from a site of Se, with 3 Pt at 1.99, 2.03 and 2.05 Å. One C lies 0.82 Å inwards and 0.90 Å sideways from a site of Se, with 2 Pt at 1.80 and 1.90 Å. From it, that site's other neighbours are 1 Pt at 3.11 Å. The two sites are 3.69 Å apart, in one plane of atoms. Of the host's atoms, these have drawn apart: Pt–Se from 2.51 to 3.44 Å. The C and the other C are 2.91 Å apart."}, {"method": "r²SCAN+rVV10, roughly, in the small cell", "above_the_lowest_eV": 1.66, "net_spin_μB": 0, "structure": "One Se lies 0.36 Å outwards and 1.23 Å sideways from a site of Se, with 1 C at 1.90 Å and 2 Pt at 2.51 and 2.56 Å. From it, that site's other neighbours are 1 Pt at 3.77 Å. One C lies 0.30 Å inwards and 0.97 Å sideways from a site of Se, with 1 Se at 1.90 Å and 2 Pt at 2.04 and 2.12 Å. From it, that site's other neighbours are 1 Pt at 3.25 Å. One C lies 0.92 Å inwards and 0.12 Å sideways from a site of Se, with 3 Pt at 2.00 Å. The C and the other C are 3.00 Å apart."}], "run_times": ["r²SCAN+rVV10 single point in our DFT code (36 atoms): 16 s on 4 vCPUs (AMD EPYC).", "r²SCAN+rVV10 rough relaxations of the search, up to eight in turn, in our DFT code, 21 runs (36 atoms): 69 to 1,505 s each on 4 vCPUs (AMD EPYC 9755).", "relaxations with a learned potential, and not DFT (36 atoms): 9 s on one shared H100.", "r²SCAN+rVV10 single point in our DFT code, 7 runs (75 atoms): 33 to 183 s each on 16 vCPUs (AMD EPYC, AMD EPYC 9755).", "r²SCAN+rVV10 relaxation in our DFT code, 10 runs (75 atoms): 122 to 329 s each on 16 vCPUs (AMD EPYC 9755).", "HSE06 single point in our DFT code (75 atoms): 15 s on one H200.", "HSE06 relaxation in our DFT code, 8 runs (75 atoms): 11 to 25 s each on one H100.", "HSE06 search for a lower electronic state in our DFT code, 5 runs (75 atoms): 25 to 35 s each on one H100.", "r²SCAN+rVV10 search for a lower electronic state in our DFT code, 7 runs (75 atoms): 355 to 988 s each on 16 vCPUs (AMD EPYC 9755, Intel Xeon 6975P-C).", "screened hybrid single point in our DFT code (75 atoms): 23 s on one H200.", "screened hybrid single point with a search for a lower electronic state in our DFT code, 5 runs (75 atoms): 37 to 88 s each on one H100.", "rev-vdW-DF2 single point in our DFT code (75 atoms): 21 s on 16 vCPUs (AMD EPYC).", "rev-vdW-DF2 relaxation with a search for a lower electronic state in our DFT code, 5 runs (75 atoms): 75 to 240 s each on 16 vCPUs (AMD EPYC 9755).", "r²SCAN+rVV10 spin–orbit single point in our DFT code (75 atoms): 12 s on one H100.", "r²SCAN+rVV10 spin–orbit single point with a search for a lower electronic state in our DFT code, 5 runs (75 atoms): 19 to 33 s each on one H100."]}